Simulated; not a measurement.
{"formula": "ScIr4CuGa2", "space_group": "P4/mmm", "property": "plasma frequency and Fermi velocity", "method": {"name": "r²SCAN", "program": "The DFT code and BoltzTraP2 26.3.1", "known_error": "In our tests on 28 metals, its plasma frequencies missed the measured ones by 13% in the median and were mostly too high, most of all in the magnets Fe and FeSn, at 1.7 and 2.6 times the measured."}, "notes": ["BoltzTraP2 interpolated the bands from 180 irreducible k-points. The sums over the Fermi surface are at 300 K, without spin–orbit coupling. The plasma frequency is Drude's, unscreened. All electrons are taken to have one mean free path λ, which isn't calculated. Correlations that make electrons heavier are left out."], "structure": {"cell": {"a": 4.298, "c": 6.115}, "sites": [["Sc", "1a", 0, 0, 0], ["Ir", "4i", 0, 0.5, 0.2628], ["Cu", "1d", 0.5, 0.5, 0.5], ["Ga", "1b", 0, 0, 0.5], ["Ga", "1c", 0.5, 0.5, 0]], "relaxed_in": "r²SCAN", "starting_structure": "a calculated one from the Open Quantum Materials Database"}, "values": {"plasma_frequency_eV": 4.43, "rms_fermi_velocity_1e5_m_per_s": 6.01, "resistivity_times_mean_free_path_1e-16_ohm_m2": 15.6, "lowest_plasma_frequency_eV": 4.37, "highest_plasma_frequency_eV": 4.54, "resistivity_times_mean_free_path_along_best_axis_1e-16_ohm_m2": 15.3, "resistivity_times_mean_free_path_along_worst_axis_1e-16_ohm_m2": 15.8}, "ground_state": {"method": "r²SCAN", "program": "dft", "energy_above_hull_meV_per_atom": 25, "magnetic_order": "none"}, "notes_on_the_results": {"notes": ["The plasma frequency is 4.37 eV in the ab plane and 4.54 along c, with a root mean square of 4.43. On their own k-mesh, these sums have 0.29 states per eV and atom at the Fermi level.", "The resistivity times λ is 15.8 × 10⁻¹⁶ Ω m² in the ab plane and 15.3 along c, with a harmonic mean of 15.6."]}, "run_times": {"this_property": ["r²SCAN single point with band energies, 2 runs (8 atoms, 392 k-points): 13 s (bands at 75 k-points) and 18 s (bands at 180 k-points) on 4 vCPUs (AMD EPYC).", "r²SCAN single point with band energies (8 atoms, 392 k-points, bands at 320 k-points): 9 s on 16 vCPUs (AMD EPYC).", "BoltzTraP2, band interpolation and Boltzmann transport, 2 runs (8 atoms, 5 bands): 8 s (180 irreducible k-points) and 9 s (75 irreducible k-points) on 4 vCPUs (AMD EPYC).", "Together these used 5.6 vCPU-minutes."]}}